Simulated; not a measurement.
{"formula": "Ca3Al2N4", "space_group": "C2/c", "property": "point defect", "of": {"defect": "Al on Ca's site", "site": ["Ca", "4e", 0, 0.1014, 0.25]}, "method": {"name": "DD-RSH-CAM supercell at one k-point, with the atoms held where r²SCAN left them after a search in PBEsol, and corrected for its size", "program": "VASP 6.6.1, with our DFT code for the band gap and the permittivities, and pydefect 0.10.1 for the correction", "known_error": "This sort of defect wasn't checked systematically, but donors' levels deeper than 0.1 eV were 0.4 eV from measured ones on average, and anion vacancies' 0.2 eV."}, "notes": ["The remaining notes are on the crystal's structure and ground state.", "The gap in r²SCAN is typically 20 to 30% too narrow, by our tests."], "caution": "Some of these results are doubtful; see the notes after them.", "values": {"host_band_gap_eV": 4.49, "stable_charges": [1, 0, -1], "transition_levels": [{"charges": "+1/0", "above_valence_band_eV": 3.27, "below_conduction_band_eV": 1.22}, {"charges": "0/-1", "above_valence_band_eV": 3.68, "below_conduction_band_eV": 0.81}]}, "structure": {"cell": {"a": 10.553, "b": 8.23, "c": 5.495, "beta": 92.14}, "sites": [["Ca", "4e", 0, 0.1014, 0.25], ["Ca", "8f", 0.1157, 0.362, 0.546], ["Al", "8f", 0.2047, 0.1187, 0.912], ["N", "8f", 0.1221, 0.319, 0.0194], ["N", "8f", 0.1632, 0.0734, 0.5817]], "relaxed_in": "r²SCAN", "starting_structure": "a measured one from the Crystallography Open Database"}, "ground_state": {"method": "r²SCAN", "program": "our DFT code", "energy_above_hull_meV_per_atom": 0, "magnetic_order": "none"}, "notes_on_the_results": {"notes": ["Charges from +1 to −1 were calculated, in a supercell of 72 atoms whose images lie 9.9 Å apart. There, at one mean-value k-point, away from Γ, VASP relaxed ten defect structures with PBEsol, and then, with r²SCAN, the best at each charge that the defect held. A relaxation stops, often at its first step in the second functional, once it is predicted to gain under 4 meV more in the first or 8 meV in the second, and that gain is counted. One that runs out of steps may have up to 50 meV left. The size correction (after Kumagai and Oba) uses a static permittivity of 15 to 20 by axis. Of two sites it is on the one that is lowest at a charge of +1, by 0.89 eV in PBEsol. Its other charges were started only there, and on another site its levels may differ.", "VASP then ran DD-RSH-CAM on three of the defect's structures and on the perfect cell, with the atoms held. Those are the states that were stable in r²SCAN or might become so, and the hybrid hasn't tested any other charge. The valence-band top is the perfect cell's highest level, moved by r²SCAN's step from its k-point to the true top, and the gap of 4.5 eV is DD-RSH-CAM's by our DFT code. DD-RSH-CAM's share of exact exchange falls from 100% at short range to 20% at long range, which is the inverse of the crystal's electronic permittivity, and is half way between at 0.3 Å.", "As the Fermi level rises through the gap, the defect's charge goes from +1 to 0, then −1. (+1/0) lies 3.27 eV above the valence-band top and 1.22 eV below the conduction-band bottom. (0/−1) lies 3.68 eV above the valence-band top and 0.81 eV below the conduction-band bottom.", "Counting from the valence-band top, the study from r²SCAN's energies, in HSE06's gap of 3.7 eV, has (+1/0) at 2.87 eV; (0/−1) at 3.32 eV. That puts (+1/0) 0.88 eV and (0/−1) 0.43 eV below HSE06's conduction-band bottom.", "At a charge of +1, it has 4 N at 1.95 to 2.28 Å, 4 Al at 2.67 to 2.85 Å and 2 Ca at 3.08 Å, where Ca had 6 N at 2.45 to 2.57 Å, 4 Al at 2.91 to 2.93 Å and 2 Ca at 2.93 Å (of which 2 N are now 2.82 Å away), and lies 0.4 Å off the site. At a charge of 0, with one unpaired electron and 36% of the atoms' spin on one Al, it has 3 N at 1.95 to 2.04 Å, 4 Al at 2.52 to 2.88 Å and 2 Ca at 2.92 to 3.04 Å, where Ca had 6 N at 2.45 to 2.57 Å, 4 Al at 2.91 to 2.93 Å and 2 Ca at 2.93 Å (of which 3 N are now 2.91 to 3.12 Å away), and lies 0.6 Å off the site. At a charge of −1, it has 3 N at 2.01 to 2.09 Å, 4 Al at 2.55 to 2.93 Å and 2 Ca at 2.84 to 2.93 Å, where Ca had 6 N at 2.45 to 2.57 Å, 4 Al at 2.91 to 2.93 Å and 2 Ca at 2.93 Å (of which 3 N are now 3.05 to 3.24 Å away), and lies 0.6 Å off the site.", "Places off the site weren't searched at a charge of +1, and so small an ion may lie lower at one. Only the nearest neighbours are listed, so longer bonds may be left out.", "Another form of this crystal is 5 meV per atom lower, so this one may be unstable to a distortion that this supercell can't hold."]}, "run_times": {"this_property": ["Our DFT code, r²SCAN DFPT permittivity and Born charges with their ground state (18 atoms, 72 k-points, further k-points of its own for the field's response): 42 s on 4 vCPUs (Intel Xeon 6975P-C).", "Our DFT code, RPA@r²SCAN dielectric matrix at one q-point with its ground state (18 atoms, 2 k-points, 995 empty bands, 150 eV screening cutoff): 17 s on 16 vCPUs (AMD EPYC).", "Our DFT code, DD-RSH-CAM single point (18 atoms, 50 k-points): 84 s on 16 vCPUs (AMD EPYC).", "Our DFT code, DD-RSH-CAM's screened stand-in single point with band energies (18 atoms, 50 k-points, bands at 2 k-points): 2.0 min on 16 vCPUs (AMD EPYC).", "Our DFT code, r²SCAN single point (18 atoms, 48 k-points): 7 s on 4 vCPUs (AMD EPYC).", "Our DFT code, HSE06 single point with band energies (18 atoms, 50 k-points, bands at 2 k-points): 86 s on 16 vCPUs (AMD EPYC).", "Our DFT code, r²SCAN single point with band energies (18 atoms, 90 k-points, bands at 4 k-points): 13 s on 4 vCPUs (AMD EPYC).", "Our DFT code, r²SCAN DFPT Γ-point phonons, permittivity and Born charges with their ground state (18 atoms, 72 k-points, further k-points of its own for the field's response): 33 s on 16 vCPUs (AMD EPYC).", "pydefect, finite-size charge corrections, 11 runs: 2 to 3 s each on 4 vCPUs, summing to 28 s.", "Its runs, timed or not, include those on the perfect crystal, and the semilocal search for the defect's structures."]}}